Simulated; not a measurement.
{"formula": "Co3(N2H4)2(N3)6", "space_group": "P2_1/c", "property": "band gap", "method": {"name": "HSE06, without phonons or spin–orbit coupling", "program": "dft", "known_error": "In our tests on 44 magnetic insulators of 3d metals, HSE06 missed the measured gap, mostly an edge of absorption, by 0.7 eV on average, and was usually too wide."}, "notes": ["The least direct gap is taken within one spin.", "HSE06's band edges were sought on its k-mesh, at points where the ground state's bands lie at or near their edges, and where its own levels pointed to a narrower gap. So a place that symmetry doesn't fix is usually taken from those bands, and is only rough.", "HSE06 can open a false gap in a magnetic chalcogenide, pnictide or intermetallic compound of V, Cr, Fe, Co or Ni that is really a metal, or make a real gap far too wide: in one of our tests three times the measured one.", "Excitations within a partly filled d shell can absorb light far below this gap.", "Coordinates of k are in the reciprocal axes of the conventional cell.", "The remaining notes are on the crystal's structure and ground state.", "r²SCAN makes azides too stable beside N₂. So an azide can seem stable though the real one would release energy by giving off N₂.", "r²SCAN can choose the wrong magnetic order, or give one to a crystal that really has none."], "values": {"band_gap_eV": 3.36, "gap_type": "between opposite spins", "valence_top_at": "zone-boundary point k = (0.5, 0, 0)", "conduction_bottom_at": "Γ", "least_direct_gap_eV": 3.62, "least_direct_gap_at": "near k = (0, 0.33, 0)"}, "structure": {"cell": {"a": 9.75, "b": 6.999, "c": 13.309, "beta": 128.42}, "sites": [["Co", "2a", 0, 0, 0], ["Co", "4e", 0.2963, 0.0474, 0.9202], ["N", "4e", 0.0443, 0.1426, 0.2247], ["N", "4e", 0.0682, 0.5859, 0.3804], ["N", "4e", 0.1545, 0.1949, 0.3281], ["N", "4e", 0.1833, 0.2244, 0.062], ["N", "4e", 0.2068, 0.6648, 0.6531], ["N", "4e", 0.2172, 0.6878, 0.1987], ["N", "4e", 0.2305, 0.5375, 0.2438], ["N", "4e", 0.3415, 0.153, 0.0877], ["N", "4e", 0.4405, 0.5623, 0.118], ["N", "4e", 0.453, 0.6904, 0.07], ["N", "4e", 0.4666, 0.6784, 0.5191], ["H", "4e", 0.1322, 0.1838, 0.487], ["H", "4e", 0.2143, 0.1928, 0.6372], ["H", "4e", 0.3912, 0.0535, 0.1583], ["H", "4e", 0.4286, 0.2633, 0.1221]], "relaxed_in": "r²SCAN", "starting_structure": "a measured one from the Crystallography Open Database"}, "ground_state": {"method": "r²SCAN", "program": "dft", "energy_above_hull_meV_per_atom": 368, "band_gap_eV": 1.2, "magnetic_order": "ferromagnetic"}, "notes_on_the_results": {"notes": ["The valence top is in the majority spin, and the conduction bottom in the other."]}, "run_times": {"this_property": ["HSE06 single point with band energies (66 atoms, 12 k-points, bands at 6 k-points, spin-polarised): 94 s on 32 vCPUs (AMD EPYC)."]}}